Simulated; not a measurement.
{"formula": "V2ZnGa", "space_group": "P4/mmm", "property": "plasma frequency and Fermi velocity", "method": {"name": "r²SCAN", "program": "The DFT code and BoltzTraP2 26.3.1", "known_error": "In our tests on 28 metals, its plasma frequencies missed the measured ones by 13% in the median and were mostly too high, most of all in the magnets Fe and FeSn, at 1.7 and 2.6 times the measured."}, "notes": ["BoltzTraP2 interpolated the bands from 192 irreducible k-points. The sums over the Fermi surface are at 300 K, without spin–orbit coupling. The plasma frequency is Drude's, unscreened. All electrons are taken to have one mean free path λ, which isn't calculated. Correlations that make electrons heavier are left out.", "These are the figures of the magnetic order that is given, and can change much with that order.", "The remaining notes are on the crystal's structure and ground state.", "r²SCAN can give a metal moments that are too large, or that the real one lacks, and can choose the wrong order.", "r²SCAN's large moments on V made several metals' volumes over 5% too large in our tests."], "structure": {"cell": {"a": 3.749, "c": 3.993}, "sites": [["V", "2e", 0, 0.5, 0.5], ["Zn", "1a", 0, 0, 0], ["Ga", "1c", 0.5, 0.5, 0]], "relaxed_in": "r²SCAN", "starting_structure": "a calculated one from the Alexandria database"}, "values": {"plasma_frequency_eV": 3.95, "rms_fermi_velocity_1e5_m_per_s": 4.98, "resistivity_times_mean_free_path_1e-16_ohm_m2": 16.4, "lowest_plasma_frequency_eV": 3.87, "highest_plasma_frequency_eV": 4.1, "resistivity_times_mean_free_path_along_best_axis_1e-16_ohm_m2": 14.1, "resistivity_times_mean_free_path_along_worst_axis_1e-16_ohm_m2": 17.9}, "ground_state": {"method": "r²SCAN", "program": "dft", "energy_above_hull_meV_per_atom": 0, "magnetic_order": "antiferromagnetic"}, "notes_on_the_results": {"notes": ["The plasma frequency is 3.87 eV in the ab plane and 4.10 along c, with a root mean square of 3.95. On their own k-mesh, these sums have 0.34 states per eV and atom at the Fermi level.", "The resistivity times λ is 17.9 × 10⁻¹⁶ Ω m² in the ab plane and 14.1 along c, with a harmonic mean of 16.4."]}, "run_times": {"this_property": ["r²SCAN single point with band energies, 3 runs (8 atoms, 784 k-points, spin-polarised): from 8 s (bands at 75 k-points) to 15 s (bands at 320 k-points) on 16 vCPUs (AMD EPYC), summing to 34 s.", "BoltzTraP2, band interpolation and Boltzmann transport, 2 runs (8 atoms, 8 bands): 6 s (75 irreducible k-points) and 6 s (192 irreducible k-points) on 4 vCPUs (AMD EPYC).", "Together these used 9.9 vCPU-minutes."]}}